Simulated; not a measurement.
{"fragment": "H", "formula": "H", "covered_by": "PhEt*, 2 in the cell, or 1.2 a nm²", "abbreviations": {"PhEt": "ethylbenzene, C8H10"}, "face": "Mo(321)", "about": "Part of a network of reactions for the thermal atomic layer deposition of Mo on itself. The slab was cut from the crystal at rev-vdW-DF2's lattice (a = 3.149 Å), and is 8.2 Å thick, with its lowest 45% of atoms held. It has narrow (110) terraces, between close-packed steps. In rev-vdW-DF2's tests of this slab with Cl, CO and an adatom, a finer k-mesh than the energies' moved an energy of adsorption by up to 0.02 eV (0.9%), a wider cell (where the site was the same) by 0.010 eV (0.5%), and more held layers by 0.007 eV (0.4%), where the percentages are of those energies' mean size.", "method": "Plane-wave PAW DFT in our DFT code. rev-vdW-DF2 made the structures and vibrations, from starts that learned potentials proposed, and r²SCAN+rVV10, optB88-vdW and RPBE are single points on those structures. optB88-vdW is close kin to rev-vdW-DF2, so their agreement shows little. RPBE has no dispersion, so it binds large fragments too weakly, to the slab and to each other. A star marks what is adsorbed. Energies are electronic, with no zero-point energy unless they say so. PET-MAD ran with D3 dispersion. The slab is Mo99, with its lowest 45 atoms held, in a cell of 1.67 nm² by 27.5 Å, with a dipole correction. Its k-mesh is 2×2 shifted for structures and 2×2 shifted for energies, which are extrapolated from a Gaussian smearing of 0.2 eV. Each energy had a search for lower electronic states. rev-vdW-DF2's also tested for a magnet, and the other methods have spin only where it found one. In a bond or a structure the slab's atoms are marked (s) and the layer's (l), and z is from the slab's highest atom under the layer alone. Atoms count as bonded within 1.22 times the sum of their covalent radii plus 0.1 Å, and hollows of different stacking aren't told apart. Wavenumbers are with the slab held still, so by the reduced mass the stretch of a bond to one of its atoms is too low, by up to about half where that atom is much the lighter. The layer is held still too, so the stretch of a heavy atom's bond to one of its light atoms can be several times too low. The layer's copies are spectators, and whatever the equation names is added to them. Every structure has that same count, which stay whole on the slab but are arranged anew, and its energy is taken against the layer alone, as its own search arranged it, which needn't be the lowest way. What is added can squeeze the spectators into the rest of a small cell, which can cost more than on a wide face at this coverage. Only a metal atom that is added, bare or in a complex, may bond to spectators, and not if one of its ligands is their like. Any other bond to one counts as another species, and so as another step. Whether such a layer would form, or last at a process's temperature, isn't tested here.", "the_layer_alone_in_rev-vdW-DF2": {"copies_by_their_bonds": {"C to 1 Mo (×2); C to 2 Mo (×4)": 1, "C to 1 Mo (×3); C to 2 Mo (×4); H to 1 Mo": 1}}, "known_errors": ["Against 9 binding energies of H, O and small molecules on Ru, Rh and Ir, derived from measurements, the mean absolute error was 0.33 eV (29% of the mean size) in rev-vdW-DF2, 0.49 (43%) in r²SCAN+rVV10, 0.33 (29%) in optB88-vdW and 0.29 (25%) in RPBE. In rev-vdW-DF2, all of them were too strong. RPBE's error is mostly that of NH₃ and two alkanes, which it binds too weakly or not at all. In rev-vdW-DF2, 7 differences between them of over 0.2 eV (0.61 on average) were 25% off, and 100% had the right sign. So rev-vdW-DF2 missed our pass mark (0.2 eV and 25%, with differences under 50% off and 85% right in sign). Trends between faces are barely tested. No measured case had a halogen, a precursor or a large ligand, or was on Mo or a compound.", "That check is of clean faces. Among spectators only two values were checked, water's binding among O on Ru and CO's barrier to burning among O on Rh (with 0.44 of a layer, against the measured 0.5), and the mean absolute error was 0.18 eV (20% of the mean size) in rev-vdW-DF2, 0.33 (37%) in r²SCAN+rVV10, 0.18 (21%) in optB88-vdW and 0.27 (30%) in RPBE. These are too few for a pass.", "A lower arrangement may exist. A fragment that is no step's reactant has seldom had such a start.", "Of 161 random states and tops on covered faces, a search twice as long from another seed found one lower by over 0.1 eV for 29 (18%), by 1.12 eV at most, and only a higher one for 25. It found one for 1 of the 2 that had none.", "In 14 random cases with no spin in the narrower cells, VASP's r²SCAN+rVV10 gave the saddles' heights over their two ends within 0.008 eV of this program's on average (1.0% of their mean size), and 0.04 eV at worst."], "search": "The learned potential PET-MAD relaxed 65 starts, and then 32 changes to the lowest. Some were set aside, as it bonded to a spectator (1 start). Another learned potential relaxed the lowest again. DFT relaxed 4 of the proposed structures.", "reaction": "0.5 H2(g) → H*", "its_energy_eV": {"covered": {"rev-vdW-DF2": -0.79, "r²SCAN+rVV10": -0.92, "optB88-vdW": -0.77, "RPBE": -0.62, "range": "0.30 eV, 39% of their mean size (0.15 eV without RPBE)", "signs": "agree"}, "clean": {"rev-vdW-DF2": -0.77, "r²SCAN+rVV10": -0.9, "optB88-vdW": -0.75, "RPBE": -0.69}}, "rise_from_the_clean_face_eV": {"rev-vdW-DF2": -0.02, "r²SCAN+rVV10": -0.03, "optB88-vdW": -0.02, "RPBE": 0.06, "range": "0.09 eV, of values near zero (0.01 eV without RPBE)", "signs": "too near zero to tell"}, "in_rev-vdW-DF2": {"bonded": "H to 2 Mo", "bonded_on_the_clean_face": "H to 2 Mo", "bonds_to_the_slab_Å": {"H1–Mo(s)": [1.91, 1.91]}, "bader_charge_e": -0.48, "work_function_eV": {"the_layer_alone": 3.6, "with_it": 3.67}, "wavenumbers_cm-1": "357 1149 1232", "to_the_nearest_spectators_Å": ["H1–H(l) 3.79", "H1–H(l) 4.26"], "structure_Å": "H1 0.00 0.00 1.27; Mo(s) -1.17 -0.73 -0.05; Mo(s) 1.22 0.58 -0.08; H(l) 0.54 3.74 1.53; H(l) -4.20 0.23 1.90"}, "notes": ["Some of the clean face's values are from a cell of another width."], "run_times": ["a search for a fragment's layers with the learned potential PET-MAD (225 atoms): 5,498 s on 16 vCPUs (AMD EPYC).", "anneals by molecular dynamics, and relaxations with a learned potential, and not DFT (135 atoms): 91 s on one shared H100.", "relaxations with a learned potential, and not DFT, 2 runs (135 to 136 atoms): 1 to 2 s each on one shared H100.", "rev-vdW-DF2 relaxation of a slab in our DFT code, 9 runs (135 to 136 atoms): 311 to 771 s each on 16 vCPUs (AMD EPYC, Intel Xeon).", "rev-vdW-DF2 single point on a slab in our DFT code, with a search for lower electronic states, 3 runs (135 to 136 atoms): 79 to 1,046 s each on 16 vCPUs (AMD EPYC, Intel Xeon).", "a search for a fragment's poses with the learned potential PET-MAD (100 atoms): 100 s on 16 vCPUs (Intel Xeon).", "a search for a fragment's poses among spectators with the learned potential PET-MAD (136 atoms): 380 s on 16 vCPUs (Intel Xeon).", "r²SCAN+rVV10 single point on a slab in our DFT code, with a search for lower electronic states, 2 runs (135 to 136 atoms): 399 to 502 s each on 16 vCPUs (AMD EPYC).", "optB88-vdW single point on a slab in our DFT code, with a search for lower electronic states, 2 runs (135 to 136 atoms): 86 to 297 s each on 16 vCPUs (AMD EPYC, Intel Xeon).", "RPBE single point on a slab in our DFT code, with a search for lower electronic states, 2 runs (135 to 136 atoms): 60 to 132 s each on 16 vCPUs (AMD EPYC, Intel Xeon).", "rev-vdW-DF2 force constants of an adsorbate by finite differences in our DFT code (136 atoms): 198 s on 16 vCPUs (AMD EPYC)."]}